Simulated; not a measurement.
{"formula": "Sb2S3", "space_group": "Pnma", "property": "the band gap in LAK, TASK, mTASK or HLE17, semilocal stand-ins for a hybrid", "method": {"name": "a meta-GGA made for gaps, starting from the crystal as relaxed in r²SCAN+rVV10", "program": "VASP 6.6.1", "settings": {"functional": "mTASK"}, "run_in": "mTASK", "in_general": "Each meta-GGA is self-consistent on the ground state's structure and magnetic order, without spin–orbit coupling. In our tests against measured gaps, mean errors for s–p semiconductors and wide-gap insulators were: TASK +0.1 and −0.5 eV, mTASK +0.4 and +0.5, LAK −0.2 and −2.4, HLE17 −0.3 and −1.7, and r²SCAN −0.6 and −2.5. All were low for oxides with empty d shells, and TASK averaged −0.7 in oxides and fluorides. VASP gives the levels, and our own scripts find the band edges. Any check in GPAW calls Libxc through a wrapper of our own for LAK and HLE17, and makes some of its PAW files afresh."}, "values": {"band_gap_in_mTASK_in_eV": 2.05, "excess_of_the_least_direct_gap_over_the_band_gap_in_mTASK_in_eV": 0.13}, "structure": {"cell": {"a": 11.479, "b": 3.842, "c": 11.214}, "sites": [["Sb", "4c", 0.0289, 0.25, 0.1732], ["Sb", "4c", 0.3526, 0.25, 0.965], ["S", "4c", 0.0496, 0.25, 0.6223], ["S", "4c", 0.2046, 0.25, 0.3091], ["S", "4c", 0.376, 0.25, 0.5608]], "relaxed_in": "r²SCAN+rVV10", "starting_structure": "a measured one from the Crystallography Open Database"}, "notes_on_the_results": {"notes": ["Band gap in mTASK, by VASP, on the structure that r²SCAN+rVV10 gave: 2.05 eV, indirect, from Γ to a point near k = (0.11, 0, 0.39). At their nearest, the two edges' k-points lie 0.23 Å⁻¹ apart. The least direct gap is 2.17 eV, at a point near k = (0, 0, 0.17). Here k is in the reciprocal axes of the conventional cell.", "Band gap in r²SCAN+rVV10 itself, by our DFT code in the ground state: 1.47 eV, indirect, from Γ to the zone-boundary point k = (0, 0, 0.5)."]}, "run_times": {"this_calculation": ["VASP, mTASK ground state and band-edge search (20 atoms, 20 k-points): 12 min on 16 vCPUs (AMD EPYC)."]}}